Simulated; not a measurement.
{"formula": "CsLiNpCl6", "space_group": "P-31c", "property": "electric field gradients and quadrupole couplings", "method": {"name": "r²SCAN+U (U = 1 eV on Np)", "program": "dft", "known_error": "In our tests on 74 crystals, none a known magnet or with a U, 83 quadrupole couplings lay typically 10% from the measured ones, but small ones can be far off, and in four salts with nearly degenerate d orbitals Fe's Mössbauer splittings were mostly 1.6 to 3 times too large."}, "notes": ["The gradients are for atoms at rest. Vzz is the tensor's principal value of largest size. A coupling is the size of eQVzz/h, for the isotope's tabulated quadrupole moment Q (Stone, IAEA, INDC(NDS)-0833, 2021).", "Spin–orbit coupling is left out, which can move the gradients at and beside Np. In our tests it moved some heavy elements' by next to nothing, and Bi's in Bi₂Se₃ by over half.", "The gradients are those of the magnetic state, whose order, uneven filling of the orbitals or slight distortion can give a site a gradient or an asymmetry that the structure's symmetry forbids. Where it makes a site's atoms differ, the largest is given. An NQR line leaves out the hyperfine field of that order, which would split it.", "The remaining notes are on the crystal's structure and ground state.", "The ground state's moments on neptunium are the spins alone, without the orbital moments that spin–orbit coupling brings. The real moments on neptunium, and their order, may be quite different, or they may vanish.", "With spin–orbit coupling a gap in r²SCAN+U is usually too narrow, so it needn't be nearer the real one than the gap without.", "r²SCAN+U can choose the wrong magnetic order, or give one to a crystal that really has none."], "caution": "The crystal's structure or ground state is in some doubt; see the notes after the results.", "values": {"sites": {"Cs": {"Vzz_1e21_V_per_m2": -5.8, "asymmetry": 0.0, "isotope": "133Cs", "quadrupole_coupling_size_MHz": 0.481, "highest_NQR_line_MHz": 0.103}, "Li": {"Vzz_1e21_V_per_m2": -0.009, "asymmetry": 0.0, "isotope": "7Li", "quadrupole_coupling_size_MHz": 0.0087, "highest_NQR_line_MHz": 0.0043}, "Np": {"Vzz_1e21_V_per_m2": null}, "Cl": {"Vzz_1e21_V_per_m2": 4.56, "asymmetry": 0.6, "Vzz_axis": "towards a neighbouring Np", "isotope": "35Cl", "quadrupole_coupling_size_MHz": 9.0, "highest_NQR_line_MHz": 4.76}}}, "structure": {"cell": {"a": 6.747, "c": 15.76}, "sites": [["Cs", "2b", 0, 0, 0], ["Li", "2c", "1/3", "2/3", 0.25], ["Np", "2d", "2/3", "1/3", 0.25], ["Cl", "12i", -0.0021, 0.3665, 0.6554]], "relaxed_in": "r²SCAN+U (U = 1 eV on Np)", "starting_structure": "a calculated one from the Alexandria database"}, "ground_state": {"method": "r²SCAN+U", "program": "dft", "energy_above_hull_meV_per_atom": 11, "magnetic_order": "ferromagnetic", "kind_of_order_is_decided_in_this_method": false}, "notes_on_the_results": {"notes": ["In 10²¹ V/m², Vzz comes out as +1.52 (asymmetry 0.00) at Np. That isn't given as a value, since the f shell may be partly filled, and this calculation can't be relied on for which of its orbitals are filled.", "By Löwdin's projections, Cl's p orbital along the axis of Vzz holds 1.73 electrons, and the two across it 1.85 each on average. These counts move charge from anions to cations, so they compare only between sites with like neighbours, and to about 0.03 electron. In our tests an imbalance of under 0.2 electron followed the gradient poorly.", "The remaining notes are on the crystal's structure and ground state.", "The magnetic order is undecided, since the lowest states are too close to rank with confidence.", "The electrons with a U may settle in several states, and this is the lowest that a search found in this cell."]}, "run_times": {"this_property": ["r²SCAN+U single point with electric field gradients (18 atoms, 75 k-points, spin-polarised): 37 s on 16 vCPUs (Intel Xeon).", "r²SCAN+U single point (18 atoms, 75 k-points, spin-polarised): 23 s on 16 vCPUs (AMD EPYC).", "Together these used 16 vCPU-minutes."]}}